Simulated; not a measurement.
{"formula": "MgCo4Al8", "space_group": "I4/mmm", "property": "electric field gradients and quadrupole couplings", "method": {"name": "r²SCAN", "program": "dft", "known_error": "In our tests on 74 crystals, none a known magnet or with a U, 83 quadrupole couplings lay typically 10% from the measured ones, but small ones can be far off, and in four salts with nearly degenerate d orbitals Fe's Mössbauer splittings were mostly 1.6 to 3 times too large."}, "notes": ["The gradients are for atoms at rest. Vzz is the tensor's principal value of largest size. A coupling is the size of eQVzz/h, for the isotope's tabulated quadrupole moment Q (Stone, IAEA, INDC(NDS)-0833, 2021). A site's number counts its element's sites in the structure's order.", "The remaining notes are on the crystal's structure and ground state.", "r²SCAN puts the magnetic metals Cr, Fe and Co too low in energy beside many of their compounds, so one that has been made can seem unstable, most of all where that element is among its competing phases.", "r²SCAN can give a metal moments that are too large, or that the real one lacks, and can choose the wrong order."], "caution": "Some of these results are doubtful; see the notes after them.", "structure": {"cell": {"a": 8.393, "c": 5.052}, "sites": [["Mg", "2a", 0, 0, 0], ["Co", "8f", 0.25, 0.25, 0.25], ["Al", "8i", 0.3349, 0, 0], ["Al", "8j", 0.2751, 0.5, 0]], "relaxed_in": "r²SCAN", "starting_structure": "a guess, made by putting other elements into a known structure and scaling its cell"}, "values": {"sites": {"Mg": {"Vzz_1e21_V_per_m2": 0.53, "asymmetry": 0.05, "isotope": "25Mg", "quadrupole_coupling_size_MHz": 2.53, "highest_NQR_line_MHz": 0.758}, "Co": {"Vzz_1e21_V_per_m2": 5.58, "asymmetry": 0.82, "isotope": "59Co", "quadrupole_coupling_size_MHz": 56.7, "highest_NQR_line_MHz": 11.3}, "Al1": {"Vzz_1e21_V_per_m2": -2.15, "asymmetry": 0.17, "Vzz_axis": "at right angles to c", "isotope": "27Al", "quadrupole_coupling_size_MHz": 7.63, "highest_NQR_line_MHz": 2.28}, "Al2": {"Vzz_1e21_V_per_m2": -3.1, "asymmetry": 0.85, "Vzz_axis": "at right angles to c", "isotope": "27Al", "quadrupole_coupling_size_MHz": 11.0, "highest_NQR_line_MHz": 2.98}}}, "ground_state": {"method": "r²SCAN", "program": "dft", "energy_above_hull_meV_per_atom": 92, "magnetic_order": "ferromagnetic"}, "notes_on_the_results": {"notes": ["By Löwdin's projections, Al1's p orbital along the axis of Vzz holds 0.86 electrons, and the two across it 0.75 each on average; Al2's p orbital along the axis of Vzz holds 0.88 electrons, and the two across it 0.78 each on average. These counts move charge from anions to cations, so they compare only between sites with like neighbours, and to about 0.03 electron. In our tests an imbalance of under 0.2 electron followed the gradient poorly.", "At Mg and Co, a coarser mesh of k-points may change the gradient by up to a quarter, or by 0.04 × 10²¹ V/m² where it is small.", "The gradients are those of the magnetic state, whose order, uneven filling of the orbitals or slight distortion can give a site a gradient or an asymmetry that the structure's symmetry forbids. Where it makes a site's atoms differ, the largest is given. Vzz runs from −3.63 to +5.58 at Co. An NQR line leaves out the hyperfine field of that order, which would split it.", "Where the asymmetry is near 1, Vzz's sign and axis say little.", "The remaining notes are on the crystal's structure and ground state.", "In its magnetic order, a distortion strains the crystal by up to 0.2% and shifts atoms by up to 0.02 Å, which is averaged out in the structure that is given."]}, "run_times": {"this_property": ["r²SCAN single point with electric field gradients, 2 runs (13 atoms, spin-polarised): 46 s (500 k-points) and 49 s (1,215 k-points) on 16 vCPUs (AMD EPYC).", "r²SCAN single point (13 atoms, 640 k-points, spin-polarised): 43 s on 16 vCPUs (AMD EPYC).", "Together these used 37 vCPU-minutes."]}}